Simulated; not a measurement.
{"film": "amorphous In–Ga oxide (In:Ga = 1:5)", "defect": "one H in an oxygen vacancy", "method": "Plane-wave PAW DFT in VASP 6.6.1, with the potentials In_d, Ga_d_GW, Zn, O and H, at 450 eV, in a periodic amorphous cell of about 72 metal atoms, made self-consistent at the one k-point (¼, ¼, ¼). Each run begins with a rough one in PBEsol, which in a charged cell gives a BRMIX warning, as it starts from neutral atoms. Every run is a single point at a structure that r²SCAN relaxed in our DFT code, in a cell that a learned potential had quenched. A defect's structure is a minimum from a search about one site. It needn't be the lowest there, nor its charge the stable one. The cell has one defect for about 100 O, and a uniform background cancels any charge. Its O are matched to the perfect film's by the least movement, which also names any vacant site, and a distance from the defect is from the nearest of that site and its H. r²SCAN and LAK are meta-GGAs, and HSE06 is a screened hybrid. A shift is a core electron's binding energy, as XPS sees it, less its element's mean in the perfect cell. An initial-state shift has no hole, and is that of the depth of r²SCAN's 1s level, for the metals too. A shift with the hole comes from the cost in total energy of taking an electron from one atom's O 1s, In 3d, Ga 2p or Zn 2p shell and out of the cell, while the valence electrons relax, without spin, and the atoms and the other core electrons are held. That cost less the 1s level's depth is set against its mean over eight O, or two atoms of that metal, drawn at random from the perfect cell, and the difference is added to the initial-state shift. A defect's cell is aligned with the perfect one on the levels of the half of the atoms that lie furthest from the defect. The atoms described are any hydroxyl's O, the nearest metal to any H on metal and, where electrons are trapped, the nearby metal or pair of metals whose spheres gain most s electrons in r²SCAN. Beside an H, those must also match the metals that hold the electrons in our DFT code. If that leaves no O or no metal, the most changed one is added, which is that within 4 Å whose 1s level the defect moves most, up or down. In, Ga and Zn count as bonded to O within 2.65, 2.35 and 2.5 Å, and to H within 2.45, 2.2 and 2.25, and H to O within 1.3.", "film's_making": "The film is modelled by 8 cubic, periodic and stoichiometric cells of 180 atoms, with no surface and no hydrogen of their own. A learned potential cooled each from a melt, at 10 K/ps from 1,900 to 700 K, at no pressure. r²SCAN relaxed the cells to zero pressure, though a cube keeps a shear stress of about 1 GPa, and aged them: it put a vacancy (neutral, and +2) or a proton at each O, or a hydride beside each metal atom, relaxed, undid that and relaxed again, and kept any form that was over 0.04 eV lower with no O–O or metal–metal bond. A wider search can still find lower ones. A sputtered or ALD film isn't made so, and its structure may differ.", "known_errors": "An initial-state shift can have the wrong sign beside a defect: in our first 450 or so defects, r²SCAN's hole added 0.4 to 1.0 eV at a hydroxyl, and took 0.3 to 1.0 eV from a metal with trapped electrons, 0.2 ± 0.1 from a hydride's metal and 0.1 ± 0.2 from an O beside a vacancy. Beside a charged defect that was alone, with no free carriers, the shifts would be roughly 0.2 eV higher for each positive charge and lower for each negative one, which can be 100% of them, and that isn't added. The few drawn atoms leave the zero of the shifts with a hole unsure by about 0.04 eV, or 8% of a shift of 0.5 eV. In five defects' cells, a cutoff of 600 eV or four k-points moved r²SCAN's shifts by at most 0.01 eV, or 2% of their mean size. Between gases, such shifts were within about 5% of those of PySCF with all electrons, though each metal had only two or three gases. No larger cell was tried, and no second code has repeated a film.", "lab_check": "Against hydroxyls' measured O 1s shifts in eight crystalline hydroxides and oxyhydroxides, r²SCAN's were 14% (0.16 eV) off on average, mostly too small, which passes our bar of 25%. LAK's and HSE06's were 12% off. In amorphous InGaZnO₄, ZnGa₂O₄ and ZnAl₂O₄, seven separations of O 1s from a metal's line, less the same in that metal's own oxide, were 92% (0.23 eV) off in r²SCAN, which misses that bar, though the sources themselves scatter by 0.1 to 0.3 eV. The shifts of metal–metal bonds in GaSe and InSe had the right sign and were 33% too small, but are too few for a test. No shift at a vacancy or a hydride was checked.", "series": "XPS shifts: single H atoms in oxygen vacancies in amorphous In–Ga oxide (In:Ga = 1:5)", "cell": {"name": "cell 7, site 80", "atoms_with_no_defect": "In12 Ga60 O108", "side_Å": 12.94, "film's_density_g/cm³": 5.5}, "charge": "+1", "hydrogen_is": "H on metal", "metals_about_the_vacant_site_in_the_perfect_film": "Ga3", "atoms_within_4_Å_of_the_defect_or_described_below,_by_their_numbers_in_this_cell,_xyz_in_Å": "the vacant site: 0.46 0.87 -0.44; H 179: 0.00 0.00 0.00; Ga 17: 0.37 -0.77 1.44; Ga 69: -1.40 0.69 -0.78; O 155: -0.65 1.72 -2.15; Ga 23: 0.56 2.92 -1.31; O 131: -2.21 -0.86 -1.19; O 135: 0.53 0.68 2.55; O 136: -0.21 3.38 0.29; O 119: 2.21 2.58 -1.95; O 78: 2.24 2.98 0.56; O 150: -2.29 1.80 0.36; O 72: -0.93 -1.86 2.14; O 171: 1.86 -1.83 1.49; O 105: 0.56 -0.42 -3.18; Ga 45: 0.87 3.31 1.90; Ga 24: 2.33 -0.62 -2.88; O 124: 3.11 -1.34 -1.40; Ga 21: -0.13 1.13 -3.97; O 161: 0.14 -3.65 0.18; O 132: 3.96 0.61 0.94; Ga 41: -2.04 3.78 0.19; O 95: -0.37 -3.05 -2.42; Ga 61: -2.07 -2.29 -2.42", "about_this_form": ["The film doesn't go back once this defect is undone, so its changes include a lasting rearrangement."], "atoms": [{"line": "O 1s of atom 171", "is": "the most changed O within 4 Å", "neighbours_(and_how_many_O_each_metal_has)": "Ga at 1.83 Å (3 O), Ga at 1.90 Å (4 O), In at 2.15 Å (5 O)", "from_the_defect_Å": 3.0, "in_the_perfect_film": "Ga at 1.86 Å (5 O), Ga at 1.93 Å (5 O), In at 2.10 Å (5 O)", "moved_from_there_Å": 0.35, "initial-state_shift_in_r²SCAN_eV": -0.19, "of_which_the_change_from_the_perfect_film_eV": 0.66, "shift_with_the_hole_eV": {"r²SCAN": -0.23, "LAK": -0.23, "HSE06": -0.23}}, {"line": "Ga 2p of atom 17", "is": "the nearest metal to an H on metal", "neighbours": "O at 1.83, 1.83 and 1.84 Å; H at 1.67 Å; nearest metal Ga at 2.98 Å", "from_the_defect_Å": 1.67, "in_the_perfect_film": "O at 1.86, 1.89, 1.98, 1.99 and 2.00 Å; nearest metal Ga at 3.17 Å", "moved_from_there_Å": 1.84, "initial-state_shift_in_r²SCAN_eV": 0.16, "of_which_the_change_from_the_perfect_film_eV": 0.53, "shift_with_the_hole_eV": {"r²SCAN": -0.02, "LAK": -0.06, "HSE06": -0.01}}], "other_atoms_within_4_Å": {"columns": "the atom (and its neighbours), its distance from the defect in Å, its initial-state shift in r²SCAN, and the change in that from the perfect film, in eV", "rows": ["Ga 69 (3 O and 1 H, was 4 O) 1.75 0.72 0.65", "O 155 (Ga3, was Ga4) 2.21 0.86 0.60", "Ga 23 (4 O, was 5 O) 2.22 0.31 0.46", "O 131 (InGa2) 2.66 0.34 0.06", "O 135 (InGa2) 2.69 -0.19 0.40", "O 136 (Ga3) 2.70 0.19 0.48", "O 119 (Ga3) 2.88 0.15 0.36", "O 78 (Ga3) 2.93 -0.67 0.08", "O 150 (Ga3) 2.94 0.00 0.12", "O 72 (InGa2) 2.99 -0.18 0.53", "O 105 (Ga3) 3.03 0.11 0.23", "Ga 45 (5 O) 3.40 0.02 0.09", "Ga 24 (4 O) 3.42 0.05 0.17", "O 124 (Ga3) 3.58 0.11 0.30", "Ga 21 (5 O) 3.59 0.36 0.42", "O 161 (InGa2) 3.66 -0.20 0.12", "O 132 (Ga3) 3.77 -0.25 -0.04", "Ga 41 (5 O) 3.89 -0.11 0.17", "O 95 (Ga3) 3.91 -0.27 -0.02", "Ga 61 (4 O) 3.92 -0.19 0.06"]}, "initial-state_shifts_in_r²SCAN_of_the_cell's_107_O": {"mean_change_from_the_perfect_film_of_the_14_within_4_Å_eV": 0.28, "greatest_eV": {"here": 0.95, "at_the_same_sites_in_the_perfect_film": 1.1}, "number_over_+0.8_eV": {"here": 2, "at_the_same_sites_in_the_perfect_film": 4}}, "rough_addition_to_the_shifts_beside_the_defect_if_it_were_alone,_with_no_background_or_free_carriers,_as_a_point_charge_in_the_film's_calculated_static_permittivity_eV": 0.22, "mean_seconds_for_one_hole_on_16_vCPUs,_with_the_last_two_starting_from_r²SCAN's_orbitals": {"the start in PBEsol": 255, "r²SCAN": 386, "LAK": 398, "HSE06": 2882}, "run_times": ["r²SCAN ground state, with core levels and field gradients, in VASP, 2 runs (180 atoms): 568 to 742 s each on 16 vCPUs (Intel Xeon).", "single points with a core hole in r²SCAN, then LAK, then HSE06, in VASP, 2 runs (180 atoms): 3,427 to 4,417 s each on 16 vCPUs (AMD EPYC, Intel Xeon).", "LAK ground state, with core levels and field gradients, in VASP (180 atoms): 769 s on 16 vCPUs (AMD EPYC).", "HSE06 ground state, with core levels and field gradients, in VASP (180 atoms): 4,315 s on 16 vCPUs (AMD EPYC)."]}